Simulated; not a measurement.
{"formula": "Pd6ZnIn", "space_group": "P4/mmm", "property": "Bader charges", "method": {"name": "r²SCAN, with Bader's analysis of the density", "program": "our DFT code", "known_error": "In our tests on over 100 crystals, our DFT code's and VASP's mean charges of an element differed by 0.01 e in the median, and by about 0.3 e at most, in perchlorates, where our DFT code's match a calculation with all the electrons."}, "notes": ["A Bader charge is not an oxidation state: in a salt it's usually smaller, and in an alloy it also counts how the atoms share the space.", "Our own script averages the atoms' charges, and gives any maximum of the density on a bond between two like atoms of a non-metal or metalloid to those atoms.", "Electrons between the atoms, as in an electride, count as an atom's unless the density has a maximum there."], "structure": {"cell": {"a": 5.615, "c": 3.876}, "sites": [["Pd", "2e", 0, 0.5, 0.5], ["Pd", "4j", 0.2448, 0.2448, 0], ["Zn", "1b", 0, 0, 0.5], ["In", "1d", 0.5, 0.5, 0.5]], "relaxed_in": "r²SCAN", "starting_structure": "a calculated one from the Alexandria database"}, "values": {"mean_charges_e": {"Pd": -0.24, "Zn": 0.57, "In": 0.86}, "mean_basin_volumes_Å3": {"Pd": 16.1, "Zn": 11.5, "In": 14.2}}, "ground_state": {"method": "r²SCAN", "program": "our DFT code", "energy_above_hull_meV_per_atom": 56, "magnetic_order": "none"}, "run_times": {"this_property": ["Our DFT code, r²SCAN single point with Bader charges (8 atoms, 700 k-points): 27 s on 4 vCPUs (AMD EPYC)."]}}